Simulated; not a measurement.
{"formula": "Li3Mg2BrO6", "space_group": "C2/m", "property": "relaxed structure and formation energy", "method": {"name": "r²SCAN", "program": "dft", "known_error": "On oxides and halides in our tests, it missed measured formation enthalpies by 0.07 eV per atom and volumes by 1% on average. Its competing phases and elements may have used any of our builds. Put on one zero, their energies agreed within 0.13 meV per atom in nine of ten, but about one magnetic run in fifty ended in another state."}, "notes": ["A learned potential took the relaxation's first steps, and DFT finished it. No distortion of lower symmetry was looked for, except any that an order of spins or orbitals brings, so the crystal may be unstable against one.", "The hull is built from a list of measured and predicted phases of these elements, in the same method. Most of those were relaxed by a learned potential and then loosely by DFT, which in a few left the potential's cell as it was.", "A label such as Li1 counts that element's sites, in the structure's order.", "The formation energy is relative to bcc Li, hcp Mg, solid Br₂ and O₂ molecules.", "Our list of phases has no other structure of this formula, so none was compared.", "The gap in r²SCAN is typically 20 to 30% too narrow, by our tests."], "values": {"formation_energy_eV_per_atom": -1.69, "energy_above_hull_meV_per_atom": 109, "cohesive_energy_eV_per_atom": 3.9, "band_gap_eV": 2.78, "gap_is_direct": false, "least_direct_gap_eV": 2.9, "density_g_per_cm3": 3.63, "volume_Å3_per_atom": 9.35, "magnetic_order": "none", "dimensions_of_bonding": 3, "is_polar": false, "nearest_neighbours_Å": {"Br–O": 2.0, "Mg–O": 2.08, "Li–O": 2.09}, "neighbours": {"Li1": "6 O (4 at 2.13 and 2 at 2.20 Å) [LiO₆ octahedron, angles 85 to 95°]", "Li2": "6 O (2 at 2.09, 2 at 2.12 and 2 at 2.26 Å) [LiO₆ octahedron, angles 86 to 95°]", "Mg": "6 O (4 at 2.08 and 2 at 2.09 Å) [MgO₆ octahedron, angles 84 to 94°]", "Br": "6 O (2 at 2.00 and 4 at 2.01 Å) [BrO₆ octahedron]", "O1": "1 Br at 2.00 Å, 2 Mg at 2.08 Å and 3 Li (2 at 2.09 and 1 at 2.20 Å)", "O2": "1 Br at 2.01 Å, 2 Mg at 2.08 and 2.09 Å and 3 Li (1 at 2.12, 1 at 2.13 and 1 at 2.26 Å)"}, "shortest_distances_of_other_pairs_Å": {"Li–Li": 2.83, "Li–Mg": 2.98, "Mg–Mg": 2.98}, "lowest_mixture_of_other_formulas": [{"formula": "Li5BrO6", "space_group": "C2/m", "share_of_atoms": 0.5, "formation_energy_eV_per_atom": -1.322, "structure_is_by_analogy": true}, {"formula": "MgO", "space_group": "Fm-3m", "share_of_atoms": 0.333, "formation_energy_eV_per_atom": -2.973, "structure_is_from": "the Materials Project"}, {"formula": "O2", "space_group": "C2/m", "share_of_atoms": 0.083, "formation_energy_eV_per_atom": -0.028, "structure_is_from": "the Materials Project"}, {"formula": "LiBr", "space_group": "P6_3mc", "share_of_atoms": 0.083, "formation_energy_eV_per_atom": -1.743, "structure_is_from": "the Materials Project"}], "energy_above_that_mixture_meV_per_atom": 109}, "structure": {"cell": {"a": 5.163, "b": 8.957, "c": 5.144, "beta": 109.43}, "sites": [["Li", "2a", 0, 0, 0], ["Li", "4g", 0, 0.342, 0], ["Mg", "4h", 0, 0.1672, 0.5], ["Br", "2d", 0, 0.5, 0.5], ["O", "4i", 0.2541, 0, 0.7305], ["O", "8j", 0.2379, 0.3392, 0.7333]], "relaxed_in": "r²SCAN", "before_relaxation": {"source": "a calculated one from the Open Quantum Materials Database", "space_group": "C2/m", "cell": {"a": 5.155, "b": 8.929, "c": 5.127, "beta": 109.62}, "sites": [["Li", "2a", 0, 0, 0], ["Li", "4g", 0, 0.3395, 0], ["Mg", "4h", 0, 0.1671, 0.5], ["Br", "2d", 0, 0.5, 0.5], ["O", "4i", 0.254, 0, 0.7308], ["O", "8j", 0.2396, 0.3383, 0.7353]]}}, "notes_on_the_results": {"notes": ["Through its 6 O, each Li shares edges with 6 Li, 4 Mg and 2 Br, and corners with 4 Mg and 2 Br. Through its 6 O, Mg shares edges with 6 Li, 3 Mg and 3 Br, and corners with 6 Li. Through its 6 O, Br shares edges with 6 Li and 6 Mg, and corners with 6 Li.", "The LiBr in the mixture lies 7 meV per atom below its usual form, which is in space group Fm-3m (COD 9008664).", "No moments survive from a start with parallel spins.", "The band gap is indirect, from a point near k = (0.25, 0.02, 0.28) to the zone-boundary point k = (0, 0, 0.5). The least direct gap lies at the zone-boundary point k = (0, 0, 0.5). Here k is in the reciprocal axes of the conventional cell."]}, "run_times": {"relaxation_and_ground_state": ["The learned potential PET-MAD, first guess at the structure, which DFT may not use (12 atoms): 18 s on 4 vCPUs (Intel Xeon).", "r²SCAN single point, 2 runs (12 atoms): 8 s (100 k-points, spin-polarised) and 15 s (7×7×7 k-mesh) on 4 vCPUs (Intel Xeon).", "r²SCAN relaxation (12 atoms, 100 k-points, 5 steps): 10 s on 4 vCPUs (Intel Xeon).", "r²SCAN single point with band energies (12 atoms, 100 k-points, bands at 152 k-points): 10 s on 16 vCPUs (Intel Xeon).", "r²SCAN single point with band energies, 2 runs (12 atoms, 100 k-points): 9 s (bands at 17 k-points) and 18 s (bands at 15 k-points) on 4 vCPUs (Intel Xeon).", "Together these used 7.9 vCPU-minutes."]}}